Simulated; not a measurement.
{"formula": "MnSe2", "space_group": "Cmce", "property": "optical response and colour of a metal", "method": {"name": "r²SCAN+rVV10", "program": "dft", "known_error": "In our tests on 21 metals, its reflectance near 633 nm missed the measured one by 4 percentage points in the median, but by 19 to 28 in copper, TiN and AuAl₂, and in an earlier test by 38 in VN."}, "notes": ["The spectrum is that of independent particles, without local fields or spin–orbit coupling. The free electrons' damping isn't calculated, but taken as 0.1 eV. The transitions between bands are smeared by 0.1 eV, and their lifetimes, which would smooth peaks and dips, are left out.", "A reflectance is a flat surface's at normal incidence, and the colour is that of its mirror reflection in daylight. They and ε are means over polarisations. The film is free-standing and has that mean ε, and the sunlight is AM1.5G. The sphere is far smaller than the wavelength, and a value for a range is a mean over photon energy. The dip is the lowest clear local minimum from 390 to 750 nm, and its place is only rough.", "These are the figures of the magnetic order that is given, and can change much with that order. The plasma energy and colour can be far off if the moments are false. Local fields would change ε most for light polarised perpendicular to its layers.", "The lowest plasmon is taken as the first energy at which ε₁ rises through zero with an ε₂ under 2, or under 5 if that zero is sharp. The strongest peak of energy loss can lie far higher.", "The remaining notes are on the crystal's structure and ground state.", "Without a U, r²SCAN+rVV10 can turn an insulating sulfide or selenide with moments into a metal, as r²SCAN did GaV₄S₈ in our tests, though most such metals had no gap in HSE06 either.", "r²SCAN+rVV10 can give a metal moments that are too large, or that the real one lacks, and can choose the wrong order.", "r²SCAN's large moments on Mn made several metals' volumes over 5% too large in our tests."], "values": {"unscreened_plasma_energy_of_free_electrons_eV": 2.02, "least_unscreened_plasma_energy_over_polarisations_eV": 1.85, "polarisation_of_plasmon_and_onset": "along a", "lowest_plasmon_eV": 6.02, "interband_onset_eV": null, "reflectance_percent": {"450 nm": 46, "550 nm": 41, "633 nm": 43, "650 nm": 43}, "permittivity_at_633_nm": {"ε1": 5.0, "ε2": 14}, "dip_in_reflectance": {"wavelength_nm": 540, "reflectance_percent": 41}, "interband_ε2": {"0.5 eV": 5.4, "0.75 eV": 9.9, "1 eV": 21, "1.25 eV": 23, "1.5 eV": 17, "2 eV": 13, "3 eV": 11, "5 eV": 5.4}, "colour_CIELAB": {"L*": 71, "a*": 2, "b*": -3, "C*": 4}, "sunlight_absorbed_by_an_opaque_piece_percent": 55, "daylight_through_a_10_nm_film_percent": 33, "width_of_hyperbolic_range_eV": 0.0, "absorption_of_a_small_sphere_in_water_um2_per_um3": {"400 to 700 nm": 16, "700 to 1350 nm": 5.4}, "mean_interband_ε2_from_800_to_2500_nm": 16}, "structure": {"cell": {"a": 3.573, "b": 6.135, "c": 11.719}, "sites": [["Mn", "4a", 0, 0, 0], ["Se", "8f", 0, 0.1664, 0.381]], "relaxed_in": "r²SCAN+rVV10", "starting_structure": "a calculated one from the Alexandria database"}, "ground_state": {"method": "r²SCAN+rVV10", "program": "dft", "energy_above_hull_meV_per_atom": 7, "magnetic_order": "ferromagnetic"}, "notes_on_the_results": {"notes": ["The free electrons' plasma energy is 2.02 eV (2.2 along a, 1.8 along b and 1.9 along c). The plasmon is given for light polarised along a, where the crystal conducts best. That polarisation's ε₁ first rises through zero at 0.45 eV, but with an ε₂ of 14 that is too damped to count as a plasmon. The lowest zero that is sharp, or has little loss, is the plasmon at 6.02 eV. By axis, the lowest plasmons are: 6.02 eV (a zero at 0.45 eV is too damped) along a, 6.02 eV (a zero at 0.38 eV is too damped) along b and 6.39 eV (a zero at 0.42 eV is too damped) along c.", "Up to 8 eV, the mean ε₂ of the transitions between bands has a local peak of 23 at 1.2 eV. For light polarised along a, the ε₂ of the transitions between bands is already over 1 at 0.3 eV, the lowest energy that is looked at, so no onset is given. A clear window, in which it stays under 1 just above the plasmon, is looked for only where the plasmon lies under 5 eV.", "At 633 nm, depending on the polarisation, it reflects 46% along a, 44% along b and 37% along c, a contrast of 9 points.", "The absorption of a small sphere of it in water has no strong, clear peak between 0.5 and 5 eV, but rises to 78 μm² per μm³ by 5 eV. The sphere's plasmon needs ε₁ near −3.5 and a small ε₂.", "From 2.73 eV to 5.03 eV, ε₁ is negative for one polarisation and positive for another, and that is the widest of several such stretches. But to count as hyperbolic it has to be larger in size than ε₂ in both, and no such range is 0.05 eV wide. Within that stretch it comes nearest at 4.51 eV, where ε is −1.7 + 5.7i along a, −0.97 + 6.0i along b and 2.2 + 7.3i along c.", "The remaining notes are on the crystal's structure and ground state.", "The crystal lies 7 meV per atom above another structure of this formula, one built by analogy with a form of VSe₂, in space group P-3m1."]}, "run_times": {"this_property": ["r²SCAN+rVV10 single point with independent-particle optics (6 atoms, 784 k-points, 196-point k-mesh for the optics, 98 bands, k·p interpolation between the k-points, spin-polarised): 2.3 min on 16 vCPUs (Intel Xeon)."]}}